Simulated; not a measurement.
{"material": "amorphous SiO₂/largely crystalline HfO₂ with an oxide layer of 75% Zr and 25% Pr", "family": "dipole layers between amorphous silica and largely crystalline hafnia", "design": {"dopant": "Pr", "codopant": "Zr", "share": 75}, "added_cations_1e14_per_cm2": {"Pr": 1.81, "Zr": 5.44}, "method": "Learned potentials made this structure. NEP89 quenched the two films, and PET-MAD relaxed them, and then, with every mass set to 25 u, melted the middle of the stack at 5000 K, held it at 3200 K for 4.5 ps, cooled it to 1400 K in 9 ps and then to 100 K, and relaxed it. r²SCAN in our DFT code at 500 eV (PAW, Γ point, dipole correction) then relaxed it for up to 12 steps, towards 0.12 eV/Å. Atoms tagged 0 stayed where the potentials put them, and those tagged 2 moved as one body. The undoped stacks' and crystalline oxides' values were calculated beforehand in our DFT code, with the same PAW files. A threshold shift is the vacuum step of a blank, which is the same stack with a layer of HfO₂, less this stack's. The learned potential is poor for open 4f shells, so it melted La in place of Pr, and only the DFT relaxation tells the two apart. There Pr is trivalent, with its 4f electrons held in the core, so their levels are left out of the gap.", "check_against_measurements": "This method missed its check: for six elements, differences between mean shifts were 0.32 V off, where 0.25 was allowed and predicting no change gives 0.44. That supports a large change's direction, and not its size. The other quantities are unchecked. No measured shift was compared for Pr. No measured shift was compared for Zr.", "limits": "There is no silicon channel, gate metal or fixed charge, and the layer was put at the interface by hand. The potentials have no explicit long-range electrostatics. PET-MAD's energies favour large dipoles more than r²SCAN's do, so it probably exaggerates differences between layers. The slab's free faces can set its gap. The melt's height is fixed by an assumed volume for each oxide, which the added thickness mostly repeats.", "note": "This is one small glass. Its step scatters from glass to glass by 0.6 to 1.2 V, depending on the layer, so only the mean of many is a prediction. A state's shares are as our DFT code divides it among the atoms, and another division would give other shares.", "caution": "Some of these results are doubtful; see the notes after them.", "zero_of_the_shifts": "The blank only adds HfO₂ to HfO₂, which should shift nothing, yet its vacuum step lies 0.26 ± 0.05 V from that of the stack with no layer, for an unknown cause. So the zero of these shifts is unsure by about that much, and those from the blank were mostly more negative than the measured ones.", "threshold_shift_of_all_cells_V": {"mean": -0.261, "standard_error": 0.068, "cells": 128, "mean_from_the_stack_with_no_layer": 0.004}, "r2SCAN": {"vacuum_step_hafnia_less_silica_eV": -0.846, "slab_gap_eV": 3.934, "highest_filled_state_shares": {"O": 0.94, "Si": 0.0, "Hf": 0.06, "Zr": 0.0, "Pr": 0.0}, "lowest_empty_state_shares": {"O": 0.39, "Si": 0.01, "Hf": 0.19, "Zr": 0.39, "Pr": 0.02}, "threshold_shift_V": -0.42, "largest_force_left_eV_per_angstrom": 0.095, "dopants": {"Pr": {"effective_coordination_number": 5.67, "oxygen_bond_angstrom": 2.417, "share_of_its_oxygens_on_Si": 0.33, "share_of_its_oxygens_on_Hf": 0.58}, "Zr": {"effective_coordination_number": 5.76, "oxygen_bond_angstrom": 2.12, "share_of_its_oxygens_on_Si": 0.33, "share_of_its_oxygens_on_Hf": 0.6}}, "Si_O_Si_bridges": 42, "oxygens_on_one_Si": 12, "O_O_bonds": 0}, "structure_from_the_learned_potentials": {"cell_angstrom": [10.5, 10.5, 29.0], "elements": "O O Si O O O O O O Si Si O Si Si Si O O O Si O O O Si O O O Si Si O O Si O O O Si O Si O O Si O O O O O Si O Si O Si Si O O Si Si Si O O O O O Si O O O O Si Si O O O O Hf O O Hf Hf O O Hf O O O Hf O O O O O O O O O Hf O O O Hf Hf O O Hf O Hf O O Hf O Hf O Hf O O O Hf O Hf Hf O O O O O Hf Hf O Hf Hf Hf Hf O O O O O O Hf O O O O Hf O O Zr O O O O O O O Zr Pr Zr Zr O O O Zr O Pr O O O O Zr", "tags": "01111011100000101111101111100001011011100010001001100011011011101101010121122121111122211211222211222111122221212111122222112112111111221122222211111111111111111111111", "positions_angstrom": [[4.499, 5.243, 7.942], [1.642, 2.847, 10.025], [4.971, 4.26, 12.06], [7.655, 10.176, 14.324], [1.798, 7.847, 10.016], [5.368, 9.921, 7.772], [6.244, 4.978, 12.787], [9.274, 0.137, 10.193], [10.486, 5.834, 10.071], [0.792, 3.009, 8.592], [7.914, 2.068, 6.318], [8.447, 5.785, 8.452], [2.76, 0.124, 5.578], [0.438, 2.083, 5.808], [8.975, 6.378, 9.882], [2.792, 8.955, 5.164], [1.808, 6.227, 11.986], [9.03, 8.006, 9.837], [1.471, 6.312, 10.433], [8.156, 5.948, 11.236], [0.033, 8.884, 11.875], [0.823, 3.657, 5.423], [3.3, 8.366, 10.361], [5.871, 1.058, 9.756], [7.934, 9.113, 11.91], [7.776, 2.214, 10.974], [1.901, 0.871, 13.768], [3.788, 9.513, 7.965], [1.086, 4.467, 7.874], [6.609, 2.054, 5.313], [2.963, 7.455, 5.995], [4.392, 7.258, 9.841], [4.731, 3.863, 5.688], [5.276, 2.711, 11.802], [4.114, 5.702, 9.444], [4.02, 1.155, 5.159], [1.243, 2.635, 11.629], [3.57, 8.711, 11.886], [5.865, 8.629, 13.484], [8.201, 5.135, 6.994], [9.337, 1.757, 5.565], [6.716, 5.608, 6.426], [10.225, 2.024, 11.72], [8.079, 3.522, 7.022], [2.84, 0.066, 7.197], [6.01, 0.874, 8.188], [4.89, 4.85, 10.565], [5.057, 2.26, 5.846], [9.622, 5.495, 6.224], [9.241, 1.757, 10.459], [6.28, 1.642, 11.188], [3.342, 8.028, 7.472], [1.396, 0.926, 5.118], [5.08, 5.308, 6.413], [0.481, 8.756, 13.44], [7.818, 5.444, 12.75], [7.493, 1.018, 7.509], [0.645, 10.324, 13.951], [3.832, 4.43, 13.184], [1.676, 6.366, 6.012], [2.55, 5.41, 9.648], [6.886, 9.753, 12.958], [9.768, 2.707, 9.249], [4.261, 6.503, 5.615], [3.488, 9.717, 9.526], [8.646, 4.144, 13.21], [0.707, 5.04, 6.362], [9.226, 9.185, 10.941], [0.707, 1.94, 7.39], [2.16, 1.444, 12.278], [5.08, 1.998, 7.458], [6.141, 0.477, 12.276], [9.115, 4.705, 22.343], [5.647, 10.268, 20.237], [0.145, 9.864, 18.325], [3.863, 2.118, 23.449], [7.363, 2.119, 23.451], [5.584, 10.35, 16.152], [5.612, 6.067, 23.824], [3.873, 8.67, 13.758], [2.114, 0.403, 19.912], [4.021, 10.274, 18.233], [9.29, 7.411, 19.644], [8.783, 8.853, 18.326], [0.359, 8.841, 22.067], [9.116, 3.263, 23.873], [3.863, 8.841, 22.064], [4.745, 5.015, 17.367], [9.102, 2.24, 19.946], [3.867, 6.119, 21.865], [0.071, 1.974, 17.904], [1.783, 8.175, 20.078], [7.357, 8.84, 22.066], [9.108, 9.953, 22.35], [7.361, 6.121, 21.865], [9.108, 0.819, 23.823], [2.295, 5.33, 19.697], [0.637, 6.553, 19.802], [5.611, 9.957, 22.354], [7.367, 3.59, 22.057], [2.112, 3.26, 23.867], [0.106, 0.894, 19.704], [4.038, 2.512, 18.317], [5.797, 3.701, 18.54], [9.063, 4.859, 20.227], [0.363, 6.121, 21.864], [5.616, 4.707, 22.342], [5.612, 0.822, 23.83], [0.36, 7.364, 23.454], [8.98, 10.157, 20.163], [3.861, 7.365, 23.453], [9.558, 4.218, 16.266], [9.107, 8.509, 23.878], [5.822, 4.987, 20.107], [9.203, 3.69, 18.393], [5.943, 2.539, 15.791], [7.508, 6.154, 19.755], [0.361, 2.118, 23.447], [2.111, 6.065, 23.82], [3.865, 3.589, 22.055], [2.111, 0.818, 23.82], [0.359, 0.87, 21.864], [7.23, 10.309, 18.106], [7.346, 1.06, 19.773], [7.358, 7.365, 23.455], [0.117, 5.142, 18.28], [3.024, 5.903, 17.909], [2.111, 9.952, 22.348], [5.576, 8.92, 17.674], [0.107, 6.008, 16.446], [1.281, 7.29, 17.761], [3.872, 7.755, 17.902], [7.426, 2.346, 18.001], [1.944, 10.325, 16.604], [3.869, 0.87, 21.866], [2.111, 8.508, 23.876], [4.126, 1.081, 19.79], [2.164, 5.403, 16.166], [7.358, 0.871, 21.867], [0.363, 3.59, 22.053], [5.608, 8.512, 23.882], [2.115, 4.704, 22.342], [9.112, 6.067, 23.822], [5.614, 3.265, 23.868], [0.113, 0.603, 16.346], [1.417, 1.974, 14.903], [9.846, 8.086, 14.309], [5.791, 2.318, 20.086], [9.05, 7.357, 16.82], [1.166, 3.784, 12.769], [6.908, 7.882, 18.846], [3.281, 0.112, 14.184], [10.075, 3.487, 14.383], [3.818, 1.426, 16.258], [7.259, 1.108, 16.128], [2.238, 5.653, 13.782], [7.514, 4.906, 18.128], [3.963, 6.78, 14.459], [8.959, 9.874, 16.415], [8.068, 8.237, 15.166], [6.31, 7.714, 16.186], [5.716, 5.546, 15.249], [0.315, 5.446, 14.478], [1.848, 7.996, 13.868], [7.736, 6.483, 14.019], [9.15, 1.826, 15.34], [2.216, 9.131, 18.381]]}, "structure_after_r2SCAN": {"cell_angstrom": [10.5, 10.5, 29.0], "elements": "O O Si O O O O O O Si Si O Si Si Si O O O Si O O O Si O O O Si Si O O Si O O O Si O Si O O Si O O O O O Si O Si O Si Si O O Si Si Si O O O O O Si O O O O Si Si O O O O Hf O O Hf Hf O O Hf O O O Hf O O O O O O O O O Hf O O O Hf Hf O O Hf O Hf O O Hf O Hf O Hf O O O Hf O Hf Hf O O O O O Hf Hf O Hf Hf Hf Hf O O O O O O Hf O O O O Hf O O Zr O O O O O O O Zr Pr Zr Zr O O O Zr O Pr O O O O Zr", "tags": "01111011100000101111101111100001011011100010001001100011011011101101010121122121111122211211222211222111122221212111122222112112111111221122222211111111111111111111111", "positions_angstrom": [[4.499, 5.243, 7.942], [1.722, 2.754, 9.936], [5.186, 4.198, 11.998], [7.882, 10.057, 14.217], [1.901, 7.723, 9.932], [5.368, 9.921, 7.772], [6.507, 4.806, 12.734], [9.468, 0.125, 10.063], [10.587, 5.736, 10.0], [0.792, 3.009, 8.592], [7.914, 2.068, 6.318], [8.447, 5.785, 8.452], [2.76, 0.124, 5.578], [0.438, 2.083, 5.808], [9.102, 6.354, 9.833], [2.792, 8.955, 5.164], [1.797, 6.227, 11.994], [9.254, 7.972, 9.759], [1.559, 6.217, 10.427], [8.309, 5.95, 11.203], [0.324, 8.964, 11.716], [0.823, 3.657, 5.423], [3.367, 8.3, 10.327], [5.914, 1.019, 9.756], [8.177, 9.118, 11.789], [7.885, 2.09, 10.99], [2.173, 0.796, 13.651], [3.788, 9.513, 7.965], [1.086, 4.467, 7.874], [6.609, 2.054, 5.313], [2.963, 7.455, 5.995], [4.478, 7.21, 9.819], [4.731, 3.863, 5.688], [5.375, 2.626, 11.783], [4.218, 5.645, 9.472], [4.02, 1.155, 5.159], [1.404, 2.528, 11.544], [3.663, 8.635, 11.847], [6.098, 8.478, 13.306], [8.201, 5.135, 6.994], [9.337, 1.757, 5.565], [6.716, 5.608, 6.426], [10.375, 1.945, 11.692], [8.079, 3.522, 7.022], [2.84, 0.066, 7.197], [6.01, 0.874, 8.188], [5.128, 4.816, 10.514], [5.057, 2.26, 5.846], [9.622, 5.495, 6.224], [9.356, 1.712, 10.448], [6.379, 1.546, 11.188], [3.342, 8.028, 7.472], [1.396, 0.926, 5.118], [5.08, 5.308, 6.413], [0.739, 8.705, 13.28], [8.063, 5.332, 12.682], [7.493, 1.018, 7.509], [0.914, 10.25, 13.876], [4.054, 4.463, 13.101], [1.676, 6.366, 6.012], [2.684, 5.265, 9.764], [7.101, 9.648, 12.857], [9.792, 2.75, 9.274], [4.261, 6.503, 5.615], [3.501, 9.682, 9.528], [8.945, 4.052, 13.066], [0.707, 5.04, 6.362], [9.471, 9.181, 10.825], [0.707, 1.94, 7.39], [2.331, 1.318, 12.133], [5.08, 1.998, 7.458], [6.267, 0.366, 12.26], [9.495, 4.65, 22.163], [6.02, 10.182, 20.043], [0.495, 9.764, 18.151], [4.244, 2.063, 23.269], [7.744, 2.064, 23.271], [5.863, 10.234, 15.994], [5.993, 6.012, 23.644], [4.126, 8.623, 13.689], [2.474, 0.302, 19.755], [4.352, 10.179, 18.074], [9.66, 7.307, 19.437], [9.132, 8.766, 18.167], [0.74, 8.786, 21.887], [9.496, 3.208, 23.693], [4.243, 8.786, 21.884], [5.071, 4.901, 17.198], [9.471, 2.145, 19.791], [4.247, 6.064, 21.685], [0.434, 1.862, 17.735], [2.138, 8.077, 19.901], [7.738, 8.784, 21.886], [9.488, 9.898, 22.17], [7.741, 6.066, 21.685], [9.489, 0.764, 23.643], [2.668, 5.242, 19.543], [0.997, 6.451, 19.642], [5.991, 9.902, 22.173], [7.748, 3.535, 21.877], [2.492, 3.205, 23.687], [0.476, 0.797, 19.525], [4.368, 2.422, 18.17], [6.146, 3.61, 18.377], [9.426, 4.783, 20.055], [0.744, 6.066, 21.684], [5.996, 4.652, 22.162], [5.992, 0.767, 23.65], [0.74, 7.309, 23.273], [9.336, 10.068, 19.981], [4.242, 7.31, 23.273], [9.866, 4.081, 16.152], [9.488, 8.454, 23.698], [6.182, 4.907, 19.931], [9.549, 3.575, 18.243], [6.251, 2.431, 15.646], [7.869, 6.066, 19.578], [0.742, 2.062, 23.267], [2.491, 6.01, 23.64], [4.246, 3.534, 21.875], [2.492, 0.763, 23.64], [0.74, 0.815, 21.684], [7.578, 10.222, 17.906], [7.706, 0.974, 19.592], [7.738, 7.31, 23.274], [0.507, 4.984, 18.149], [3.359, 5.797, 17.742], [2.491, 9.897, 22.168], [5.906, 8.827, 17.543], [0.414, 5.865, 16.344], [1.626, 7.165, 17.593], [4.211, 7.646, 17.736], [7.778, 2.249, 17.839], [2.284, 10.193, 16.432], [4.249, 0.815, 21.686], [2.491, 8.453, 23.696], [4.479, 0.993, 19.617], [2.474, 5.29, 15.999], [7.739, 0.816, 21.687], [0.744, 3.535, 21.873], [5.989, 8.456, 23.702], [2.495, 4.649, 22.162], [9.492, 6.012, 23.642], [5.994, 3.21, 23.688], [0.447, 0.483, 16.187], [1.734, 1.892, 14.8], [10.027, 7.968, 13.966], [6.153, 2.232, 19.912], [9.407, 7.253, 16.653], [1.41, 3.675, 12.677], [7.268, 7.799, 18.693], [3.576, 0.079, 14.038], [10.357, 3.379, 14.257], [4.138, 1.29, 16.129], [7.563, 1.003, 15.966], [2.469, 5.646, 13.737], [7.866, 4.812, 17.964], [4.193, 6.761, 14.412], [9.317, 9.734, 16.235], [8.389, 8.119, 15.044], [6.63, 7.624, 16.058], [5.962, 5.51, 15.105], [0.554, 5.356, 14.386], [2.08, 7.966, 13.842], [7.974, 6.325, 13.977], [9.454, 1.698, 15.187], [2.559, 9.014, 18.205]]}, "notes_on_the_results": {"known_limit": "Where our DFT code holds a lanthanide's 4f shell in the core, it uses pslibrary's PAW files with an added f projector. That projector was set by agreement with VASP, so a repeat in VASP isn't wholly independent. "}, "run_times": ["melt and quench of 2 cells with the learned potential PET-MAD, 64 runs (167 atoms): 2,138 to 7,939 s each on 4 vCPUs (AMD EPYC, Intel Xeon).", "r²SCAN relaxation in our DFT code, 128 runs (167 atoms): 136 to 1,283 s each on 16 vCPUs (AMD EPYC, Intel Xeon).", "HSE06 single point in our DFT code, 4 runs (167 atoms): 531 to 1,352 s each on 16 vCPUs (AMD EPYC, Intel Xeon)."]}